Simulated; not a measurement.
{"formula": "C15H18N2", "space_group": "P-1", "property": "band gap under pressure", "method": {"name": "r²SCAN+rVV10, from cells of slightly less and more volume with the shape and atoms relaxed, at 0 K", "program": "dft", "known_error": "In our tests of r²SCAN on nine mostly stiff crystals without moments, the gap's dE/d ln V was on average 1.0 eV from the measured one and its dE/dP 7 meV per GPa, though a soft crystal's error per GPa can be many times that."}, "notes": ["Its molecules, chains or layers are only weakly bound to one another, so the modulus, and any slope per GPa, is rough.", "The remaining notes are on the crystal's structure and ground state.", "In a crystal of molecules, the gap in r²SCAN+rVV10 was typically 35 to 45% narrower than by G₀W₀ in our tests."], "caution": "Some of these results are doubtful; see the notes after them.", "structure": {"cell": {"a": 7.258, "b": 7.995, "c": 10.759, "alpha": 81.4, "beta": 77.14, "gamma": 86.98}, "sites": [["C", "2i", 0.0125, 0.2333, 0.4699], ["C", "2i", 0.0273, 0.5249, 0.6823], ["C", "2i", 0.0913, 0.3525, 0.3644], ["C", "2i", 0.1772, 0.7506, 0.4752], ["C", "2i", 0.1961, 0.9301, 0.1273], ["C", "2i", 0.2203, 0.52, 0.6219], ["C", "2i", 0.2209, 0.2277, 0.0084], ["C", "2i", 0.2357, 0.0541, 0.0059], ["C", "2i", 0.2485, 0.5301, 0.9073], ["C", "2i", 0.2578, 0.3449, 0.8965], ["C", "2i", 0.2987, 0.3499, 0.3066], ["C", "2i", 0.2897, 0.9984, 0.8863], ["C", "2i", 0.3061, 0.2853, 0.7765], ["C", "2i", 0.3242, 0.11, 0.7717], ["C", "2i", 0.3803, 0.0401, 0.6467], ["H", "2i", 0.0285, 0.5722, 0.2385], ["H", "2i", 0.098, 0.134, 0.5105], ["H", "2i", 0.1063, 0.5844, 0.9102], ["H", "2i", 0.0923, 0.8383, 0.1224], ["H", "2i", 0.1386, 0.9938, 0.211], ["H", "2i", 0.1808, 0.2746, 0.1005], ["H", "2i", 0.2412, 0.8371, 0.3906], ["H", "2i", 0.2893, 0.5515, 0.9954], ["H", "2i", 0.3025, 0.8635, 0.8817], ["H", "2i", 0.3393, 0.4623, 0.2364], ["H", "2i", 0.2912, 0.9343, 0.6459], ["H", "2i", 0.3724, 0.1358, 0.5647], ["H", "2i", 0.3251, 0.8603, 0.1425], ["H", "2i", 0.3403, 0.2385, 0.2579], ["H", "2i", 0.3419, 0.6013, 0.8252], ["H", "2i", 0.3811, 0.3452, 0.3807], ["H", "2i", 0.471, 0.3897, 0.5964], ["H", "2i", 0.4743, 1.0092, 0.3684], ["N", "2i", 0.2935, 0.6319, 0.5182], ["N", "2i", 0.3438, 0.3999, 0.6611]], "relaxed_in": "r²SCAN+rVV10", "starting_structure": "a measured one from the Crystallography Open Database"}, "values": {"gap_slope_with_pressure_meV_per_GPa": -92.6, "gap_slope_with_log_volume_eV": 0.99, "least_direct_gap_slope_with_log_volume_eV": 0.92, "hydrostatic_bulk_modulus_GPa": 10.6}, "ground_state": {"method": "r²SCAN+rVV10", "program": "dft", "energy_above_hull_meV_per_atom": 115, "band_gap_eV": 3.2, "magnetic_order": "none"}, "notes_on_the_results": {"notes": ["With 2% less and more volume (steps of 0.02 in ln V), and the shape and atoms relaxed, the pressure changes by +0.23 and −0.19 GPa, which is a bulk modulus of 10.6 GPa. Each 1% of volume changes a by 0.45%, b by 0.24% and c by 0.45%, and the angles too.", "The r²SCAN+rVV10 gap changes by −20 meV when squeezed and by +19 meV when stretched, so dE/d ln V is 0.99 eV and dE/dP is −92.6 meV per GPa.", "The least direct gap changes by −19 meV when squeezed and by +18 meV when stretched, so its dE/d ln V is 0.92 eV and its dE/dP is −86.6 meV per GPa.", "A slope of under 1 eV in the volume is within the method's error, so even its sign is unsure.", "The remaining notes are on the crystal's structure and ground state.", "Its volume ends 7% smaller than in the measured structure from which it began. The calculation leaves out thermal and zero-point expansion."]}, "run_times": {"this_property": ["r²SCAN+rVV10 relaxation in a fixed cell, 11 runs (70 atoms, 72 k-points): from 34 s (7 steps) to 3.3 min (9 steps) on 16 vCPUs, summing to 19 min.", "r²SCAN+rVV10 single point with band energies, 3 runs (70 atoms, 18 k-points): from 8 s (bands at 41 k-points) to 43 s (bands at 45 k-points) on 16 vCPUs, summing to 75 s.", "Together these used 5.4 vCPU-hours."]}}